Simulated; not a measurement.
{"formula": "VPt2", "space_group": "Cmcm", "property": "relaxed structure and formation energy", "method": {"name": "r²SCAN", "program": "our DFT code", "known_error": "On magnetic metals in our tests, it missed measured formation enthalpies by 0.08 eV per atom and volumes by 2% on average. Its competing phases and elements may have used any of our builds. Put on one zero, their energies agreed within 0.13 meV per atom in nine of ten, but about one magnetic run in fifty ended in another state."}, "notes": ["A learned potential took the relaxation's first steps, and DFT finished it. No distortion of lower symmetry was looked for, except any that an order of spins or orbitals brings, so the crystal may be unstable against one.", "The values with spin–orbit coupling rest on a further run, with no atom moved and the spins started along c. All the others leave it out. In our tests on six compounds, our DFT code and VASP differed by 0.01 eV per atom on average in the coupling's effect on the formation energy.", "The hull is built from a list of measured and predicted phases of these elements, in the same method. Most of those were relaxed by a learned potential and then loosely by DFT, which in a few left the potential's cell as it was.", "In our tests the cohesive energies of 22 transition metals missed by 0.4 eV per atom on average, and a compound carries its elements' errors in proportion.", "The states at the Fermi level are averaged over about 0.1 eV.", "The formation energy is relative to bcc V and fcc Pt.", "r²SCAN can give a metal moments that are too large, or that the real one lacks, and can choose the wrong order."], "values": {"formation_energy_eV_per_atom": -0.57, "energy_above_hull_meV_per_atom": 45, "cohesive_energy_eV_per_atom": 5.91, "band_gap_eV": 0.0, "states_at_fermi_level_per_eV_per_atom": 0.63, "unenhanced_sommerfeld_coefficient_mJ_per_K2_per_mol_of_atoms": 1.48, "density_g_per_cm3": 16.75, "volume_Å3_per_atom": 14.58, "magnetic_order": "antiferromagnetic", "kind_of_order_is_decided_in_this_method": true, "net_moment_μB_per_formula_unit": 0.0, "formation_energy_with_spin_orbit_eV_per_atom": -0.556, "band_gap_with_spin_orbit_eV": 0.0, "states_at_fermi_level_with_spin_orbit_per_eV_per_atom": 0.66, "dimensions_of_bonding": 3, "is_polar": false, "nearest_neighbours_Å": {"V–Pt": 2.67}, "neighbours": {"V": "10 Pt at 2.67 to 2.78 Å and 2 V at 2.88 Å [anticuboctahedron]", "Pt": "5 V at 2.67 to 2.78 Å and 7 Pt at 2.70 to 2.81 Å [anticuboctahedron]"}, "lowest_mixture_of_other_formulas": [{"formula": "VPt3", "space_group": "Pm-3m", "share_of_atoms": 0.667, "formation_energy_eV_per_atom": -0.524, "structure_is_from": "the Materials Project"}, {"formula": "VPt", "space_group": "Pmma", "share_of_atoms": 0.333, "formation_energy_eV_per_atom": -0.678, "structure_is_from": "the Materials Project"}], "energy_above_that_mixture_meV_per_atom": 5}, "measured": ["Measured on VPt2 (Immm): formation enthalpy -111.6 kJ/mol (direct synthesis calorimetry at 1473 K).", "Measured on VPt2 (Immm): formation enthalpy -111.6 kJ/mol, or -0.3856 eV/atom (direct synthesis calorimetry at 1473 K).", "Measured on VPt2 (Immm): volume 14.39 Å³/atom (diffraction)."], "structure": {"cell": {"a": 8.261, "b": 4.723, "c": 4.485}, "sites": [["V", "4c", 0, 0.1916, 0.25], ["Pt", "8g", 0.1632, 0.6798, 0.25]], "relaxed_in": "r²SCAN", "before_relaxation": {"source": "a calculated one from the Alexandria database", "space_group": "Cmcm", "cell": {"a": 8.316, "b": 4.751, "c": 4.507}, "sites": [["V", "4c", 0, 0.1932, 0.25], ["Pt", "8g", 0.1622, 0.6836, 0.25]]}}, "notes_on_the_results": {"notes": ["The crystal lies 45 meV per atom above another structure of this formula, a measured one (COD 1538092) in space group Immm. That structure has a formation energy of −0.615 eV per atom and 14.5 Å³ per atom, and is listed with 3 atoms in its primitive cell. On its own mesh of k-points, that structure's gap is zero in r²SCAN."]}, "run_times": {"relaxation_and_ground_state": ["The learned potential PET-OMat, first guess at the structure, which DFT may not use (6 atoms): 9 s on 4 vCPUs (AMD EPYC).", "Our DFT code, r²SCAN single point, 7 runs (6 atoms): from 14 s (5×5×5 k-mesh, spin-polarised) to 68 s (1,080 k-points, spin-polarised) on 4 vCPUs (Intel Xeon), summing to 4.7 min.", "Our DFT code, r²SCAN single point, 9 runs (12 atoms, spin-polarised): from 20 s (280 k-points, light settings) to 62 s (288 k-points, light settings) on 16 vCPUs (Intel Xeon), summing to 4.3 min.", "Our DFT code, r²SCAN relaxation, 5 runs (spin-polarised): from 17 s (6 atoms, 448 k-points, 5 steps) to 42 s (12 atoms, 540 k-points, 3 steps) on 16 vCPUs (Intel Xeon), summing to 2.3 min.", "Our DFT code, r²SCAN single point with band energies (12 atoms, 540 k-points, bands at 240 k-points, spin-polarised): 26 s on 16 vCPUs (Intel Xeon).", "Our DFT code, r²SCAN single point with density of states (12 atoms, 108 k-points, 864-point k-mesh for the density of states, spin-polarised): 24 s on 16 vCPUs (Intel Xeon).", "Our DFT code, r²SCAN+SOC single point with density of states (12 atoms, 108 k-points, 864-point k-mesh for the density of states): 73 s on 16 vCPUs (Intel Xeon).", "Together these used 2.6 vCPU-hours."]}}